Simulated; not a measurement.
{"formula": "TeF4", "space_group": "P2_12_12_1", "property": "surface energy and band edges", "of": {"face": "(1 0 2)", "terminations": ["F, with half a plane of F at 0.28 Å, TeF3 (out of Te2F3) at 1.12 Å, F at 1.29 Å, F at 1.71 Å, Te2F2 (out of Te2F3) at 1.86 Å, F at 2.43 Å, half a plane of F at 2.74 Å and F at 3.00 Å beneath it as cut", "half a plane of F, with F (out of Te2F3) at 0.75 Å, Te (out of Te2F3) at 1.58 Å, F at 2.15 Å, half a plane of F at 2.46 Å and F at 3.03 Å beneath it as cut"]}, "method": {"name": "r²SCAN+rVV10 on a slab, with HSE06 for the band edges that are marked so", "program": "dft", "known_error": "In our tests on ten faces, ionisation energies were on average 0.4 eV off in HSE06 and 0.8 in r²SCAN, and up to 1.1 and 1.7 too low (MgO), and seven faces' affinities 0.3 and 0.4 eV off on average, and up to 0.9 and 1.2; the surface energy is untested."}, "notes": ["Layers, chains or molecules can stay where the learned potential left them, with forces under the limit, so the outer atoms' moves are unsure.", "The cut isn't flat, but goes round some atoms.", "The cut breaks no bond between nearest neighbours.", "The slab's two sides differ, so its energy and stress are their means, and any pair of numbers is in the order of the terminations.", "The slab is bare and stoichiometric. A learned potential (PET-OMat) chose its cut and starting positions, from which r²SCAN+rVV10 relaxed it, with its middle held. A reconstruction may have been missed.", "The remaining notes are on the crystal's structure and ground state.", "The gap of a halide in r²SCAN+rVV10 is typically 25 to 35% too narrow, by our tests.", "With spin–orbit coupling a gap in r²SCAN+rVV10 is usually too narrow, so it needn't be nearer the real one than the gap without."], "caution": "The crystal's structure or ground state is in some doubt; see the notes after the results.", "structure": {"cell": {"a": 4.894, "b": 6.444, "c": 8.974}, "sites": [["Te", "4a", 0.1484, -0.0064, 0.3707], ["F", "4a", 0.1214, 0.678, 0.252], ["F", "4a", 0.0099, 0.1161, 0.9391], ["F", "4a", 0.1641, 0.974, 0.6913], ["F", "4a", 0.2113, 0.745, 0.926]], "relaxed_in": "r²SCAN+rVV10", "starting_structure": "a measured one from the Crystallography Open Database", "slab": {"atoms": 120, "thickness_A": 19.8, "surface_cell": {"a": 6.44, "b": 13.28, "gamma": 90.0}}}, "values": {"mean_surface_energy_J_per_m2": 0.25, "ionisation_energy_eV": [8.56, 8.83], "electron_affinity_eV": [3.6, 3.87], "ionisation_energy_hse06_eV": [9.19, 9.47], "electron_affinity_hse06_eV": [3.31, 3.59], "mean_tensile_surface_stress_averaged_over_directions_N_per_m": 0.1, "outer_atoms_move_out_from_slab_middle_A": [{"F": 0.02}, {"F": -0.07}]}, "ground_state": {"method": "r²SCAN+rVV10", "program": "dft", "energy_above_hull_meV_per_atom": 0, "magnetic_order": "none"}, "notes_on_the_results": {"notes": ["The values leave out spin–orbit coupling, which takes the crystal's gap from 4.96 to 4.80 eV, and can move both band edges.", "Another cut of this face gives 0.29 J/m².", "The remaining notes are on the crystal's structure and ground state.", "Its volume ends 12% smaller and its cell's a ends 9% shorter than in the measured structure from which it began. The calculation leaves out thermal and zero-point expansion."]}, "run_times": {"this_property": ["The learned potential PET-OMat, first guess at the structure, which DFT may not use (20 atoms): 20 s on 4 vCPUs (AMD EPYC).", "The learned potential PET-OMat, screening and relaxations of candidate slabs, 3 runs (at most 128 atoms): from 3.0 min (1 face) to 8.7 min (14 faces) on 16 vCPUs, summing to 15 min.", "r²SCAN+rVV10 single point, 16 runs (cell with vacuum): from 16 s (60 atoms, 4 k-points) to 93 s (120 atoms, 8 k-points) on 16 vCPUs (AMD EPYC), summing to 14 min.", "r²SCAN+rVV10 single point, 3 runs (20 atoms): from 23 s (64 k-points) to 33 s (80 k-points) on 4 vCPUs (AMD EPYC), summing to 84 s.", "r²SCAN+rVV10 relaxation in a fixed cell, 10 runs (cell with vacuum): from 73 s (60 atoms, 6 k-points, 13 steps) to 4.1 min (120 atoms, 6 k-points, 9 steps) on 16 vCPUs (AMD EPYC), summing to 20 min.", "r²SCAN+rVV10 single point with band energies, 5 runs (cell with vacuum): from 2.0 min (100 atoms, 12 k-points, bands at 16 k-points) to 3.7 min (120 atoms, 8 k-points, bands at 14 k-points) on 16 vCPUs (AMD EPYC), summing to 15 min.", "r²SCAN+rVV10 single point with band energies, 2 runs (20 atoms, bands at 1 k-point): 13 s (24 k-points) and 15 s (32 k-points) on 4 vCPUs (AMD EPYC).", "HSE06 single point with band energies (20 atoms, 24 k-points, bands at 3 k-points): 35 s on 16 vCPUs (AMD EPYC).", "HSE06 single point, 3 runs (cell with vacuum): from 13 min to 22 min (both of those: 60 atoms, 4 k-points) on 16 vCPUs (AMD EPYC), summing to 55 min.", "HSE06 single point, 2 runs (80 atoms, 2 k-points, cell with vacuum): 12 to 41 min each on 32 vCPUs (AMD EPYC).", "Together these used 61 vCPU-hours.", "These runs were for 5 cuts of its faces together."]}}